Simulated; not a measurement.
{"fragment": "H", "formula": "H", "covered_by": "I*, 9 in the cell, or 6.5 a nm²", "face": "Al₃Ta(110)", "about": "Part of a network of reactions for the thermal atomic layer deposition of Al3Ta on itself. The slab was cut from the crystal at rev-vdW-DF2's lattice (a = 3.846, c = 8.550 Å), and is 8.1 Å thick, with its lowest 57% of atoms held and Al outermost. In rev-vdW-DF2 it had the lowest surface energy of 23 endings of 9 low-index faces that aren't polar, each in its smallest cell, at chemical potentials midway between those of the film's equilibria with its two neighbouring solids. In rev-vdW-DF2's tests of this slab with Cl, CO and an adatom, a finer k-mesh than the energies' moved an energy of adsorption by up to 0.01 eV (0.7%), a wider cell (where the site was the same) by 0.01 eV (0.6%), and more held layers by 0.04 eV (2.3%), where the percentages are of those energies' mean size.", "method": "Plane-wave PAW DFT in our DFT code. rev-vdW-DF2 made the structures and vibrations, from starts that learned potentials proposed, and r²SCAN+rVV10, optB88-vdW and RPBE are single points on those structures. optB88-vdW is close kin to rev-vdW-DF2, so their agreement shows little. RPBE has no dispersion, so it binds large fragments too weakly, to the slab and to each other. A star marks what is adsorbed. Energies are electronic, with no zero-point energy unless they say so. PET-MAD ran with D3 dispersion. The slab is Al66Ta18, with its lowest 48 atoms held, in a cell of 1.40 nm² by 25 Å, with a dipole correction. Its k-mesh is 2×2 shifted for structures and 3×3 for energies, which are extrapolated from a Gaussian smearing of 0.2 eV. Each energy had a search for lower electronic states. rev-vdW-DF2's also tested for a magnet, and the other methods have spin only where it found one. In a bond or a structure the slab's atoms are marked (s) and the layer's (l), and z is from the slab's highest atom under the layer alone. Atoms count as bonded within 1.22 times the sum of their covalent radii plus 0.1 Å, and hollows of different stacking aren't told apart. Wavenumbers are with the slab held still, so by the reduced mass the stretch of a bond to one of its atoms is too low, by up to about half where that atom is much the lighter. The layer is held still too, so the stretch of a heavy atom's bond to one of its light atoms can be several times too low. The layer's copies are spectators, and whatever the equation names is added to them. Every structure has that same count, which stay whole on the slab but are arranged anew, and its energy is taken against the layer alone, as its own search arranged it, which needn't be the lowest way. What is added can squeeze the spectators into the rest of a small cell, which can cost more than on a wide face at this coverage. Only a metal atom that is added, bare or in a complex, may bond to spectators, and not if one of its ligands is their like. Any other bond to one counts as another species, and so as another step. Whether such a layer would form, or last at a process's temperature, isn't tested here.", "the_layer_alone_in_rev-vdW-DF2": {"copies_by_their_bonds": {"I to 2 Al": 4, "I to 1 Al": 3, "I to 2 Al and 1 Ta": 2}}, "known_errors": ["Against 9 binding energies of H, O and small molecules on Ru, Rh and Ir, derived from measurements, the mean absolute error was 0.33 eV (29% of the mean size) in rev-vdW-DF2, 0.49 (43%) in r²SCAN+rVV10, 0.33 (29%) in optB88-vdW and 0.29 (25%) in RPBE. In rev-vdW-DF2, all of them were too strong. RPBE's error is mostly that of NH₃ and two alkanes, which it binds too weakly or not at all. In rev-vdW-DF2, 7 differences between them of over 0.2 eV (0.61 on average) were 25% off, and 100% had the right sign. So rev-vdW-DF2 missed our pass mark (0.2 eV and 25%, with differences under 50% off and 85% right in sign). Trends between faces are barely tested. No measured case had a halogen, a precursor or a large ligand, or was on Mo or a compound.", "That check is of clean faces. Among spectators only two values were checked, water's binding among O on Ru and CO's barrier to burning among O on Rh (with 0.44 of a layer, against the measured 0.5), and the mean absolute error was 0.18 eV (20% of the mean size) in rev-vdW-DF2, 0.33 (37%) in r²SCAN+rVV10, 0.18 (21%) in optB88-vdW and 0.27 (30%) in RPBE. These are too few for a pass.", "A lower arrangement may exist. A fragment that is no step's reactant has seldom had such a start.", "Of 161 random states and tops on covered faces, a search twice as long from another seed found one lower by over 0.1 eV for 29 (18%), by 1.12 eV at most, and only a higher one for 25. It found one for 1 of the 2 that had none.", "In 14 random cases with no spin in the narrower cells, VASP's r²SCAN+rVV10 gave the saddles' heights over their two ends within 0.008 eV of this program's on average (1.0% of their mean size), and 0.04 eV at worst."], "search": "The learned potential PET-MAD relaxed 68 starts, and then 32 changes to the lowest. Some were set aside, as it bonded to a spectator (10 starts); one of the slab's atoms left its site (2 starts); a spectator rose out of contact with the slab (2 starts). Another learned potential relaxed the lowest again. DFT relaxed 6 of the proposed structures. The given state is from one that was taken from the path of a step.", "reaction": "0.5 H2(g) → H*", "its_energy_eV": {"covered": {"r²SCAN+rVV10": -0.24, "optB88-vdW": -0.12, "RPBE": 0.02, "signs": "too near zero to tell"}, "clean": {"rev-vdW-DF2": 0.06, "r²SCAN+rVV10": 0.05, "optB88-vdW": 0.05, "RPBE": 0.14}}, "rise_from_the_clean_face_eV": {"r²SCAN+rVV10": -0.29, "optB88-vdW": -0.17, "RPBE": -0.13, "signs": "agree"}, "in_rev-vdW-DF2": {"bonded": "H to 1 Al and 1 Ta", "bonded_on_the_clean_face": "H to 2 Al", "bonds_to_the_slab_Å": {"H1–Ta(s)": [1.84], "H1–Al(s)": [1.97]}, "bader_charge_e": -0.69, "work_function_eV": {"the_layer_alone": 5.04, "with_it": 4.99}, "wavenumbers_cm-1": "380 653 1605", "to_the_nearest_spectators_Å": ["H1–I(l) 3.04", "H1–I(l) 3.31", "H1–I(l) 3.60"], "structure_Å": "H1 0.00 0.00 0.34; Ta(s) -0.26 -0.50 -1.41; Al(s) -1.25 -1.42 0.90; I(l) 0.00 2.43 2.16; I(l) 0.76 -2.36 2.54; I(l) -2.75 -0.24 2.65"}, "notes_on_the_results": {"doubts": ["H*, with the layer, moves an atom of the slab by about 1.73 Å, so it doesn't simply lie on the face as that was cut."]}, "run_times": ["a search for a fragment's layers with the learned potential PET-MAD (102 atoms): 1,970 s on 16 vCPUs (AMD EPYC).", "anneals by molecular dynamics, and relaxations with a learned potential, and not DFT (93 atoms): 127 s on one shared H100.", "relaxations with a learned potential, and not DFT, 2 runs (93 to 94 atoms): 2 s each on one shared H100.", "rev-vdW-DF2 relaxation of a slab in our DFT code, 11 runs (93 to 94 atoms): 59 to 220 s each on 16 vCPUs (AMD EPYC, Intel Xeon).", "rev-vdW-DF2 single point on a slab in our DFT code, with a search for lower electronic states, 5 runs (93 to 94 atoms): 26 to 541 s each on 16 vCPUs (AMD EPYC, Intel Xeon).", "a search for a fragment's poses with the learned potential PET-MAD (85 atoms): 38 s on 16 vCPUs (Intel Xeon).", "a search for a fragment's poses among spectators with the learned potential PET-MAD (94 atoms): 222 s on 16 vCPUs (AMD EPYC).", "r²SCAN+rVV10 single point on a slab in our DFT code, with a search for lower electronic states, 3 runs (93 to 94 atoms): 195 to 277 s each on 16 vCPUs (AMD EPYC, Intel Xeon).", "optB88-vdW single point on a slab in our DFT code, with a search for lower electronic states, 3 runs (93 to 94 atoms): 71 to 88 s each on 16 vCPUs (AMD EPYC, Intel Xeon).", "RPBE single point on a slab in our DFT code, with a search for lower electronic states, 3 runs (93 to 94 atoms): 68 to 326 s each on 16 vCPUs (AMD EPYC, Intel Xeon).", "rev-vdW-DF2 force constants of an adsorbate by finite differences in our DFT code (94 atoms): 144 s on 16 vCPUs (Intel Xeon)."]}